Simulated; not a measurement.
{"material": "amorphous SiO₂/largely crystalline HfO₂ with an oxide layer of 50% Mg and 50% Sm", "family": "dipole layers between amorphous silica and largely crystalline hafnia", "design": {"dopant": "Mg", "codopant": "Sm", "share": 50}, "added_cations_1e14_per_cm2": {"Mg": 3.63, "Sm": 3.63}, "method": "Learned potentials made this structure. NEP89 quenched the two films, and PET-MAD relaxed them, and then, with every mass set to 25 u, melted the middle of the stack at 5000 K, held it at 3200 K for 4.5 ps, cooled it to 1400 K in 9 ps and then to 100 K, and relaxed it. r²SCAN in our DFT code at 500 eV (PAW, Γ point, dipole correction) then relaxed it for up to 12 steps, towards 0.12 eV/Å. Atoms tagged 0 stayed where the potentials put them, and those tagged 2 moved as one body. The undoped stacks' and crystalline oxides' values were calculated beforehand in our DFT code, with the same PAW files. A threshold shift is the vacuum step of a blank, which is the same stack with a layer of HfO₂, less this stack's. The learned potential is poor for open 4f shells, so it melted Y in place of Sm, and only the DFT relaxation tells the two apart. There Sm is trivalent, with its 4f electrons held in the core, so their levels are left out of the gap.", "check_against_measurements": "This method missed its check: for six elements, differences between mean shifts were 0.32 V off, where 0.25 was allowed and predicting no change gives 0.44. That supports a large change's direction, and not its size. The other quantities are unchecked. No measured shift was compared for Sm.", "limits": "There is no silicon channel, gate metal or fixed charge, and the layer was put at the interface by hand. The potentials have no explicit long-range electrostatics. PET-MAD's energies favour large dipoles more than r²SCAN's do, so it probably exaggerates differences between layers. The slab's free faces can set its gap. The melt's height is fixed by an assumed volume for each oxide, which the added thickness mostly repeats.", "note": "This is one small glass. Its step scatters from glass to glass by 0.6 to 1.2 V, depending on the layer, so only the mean of many is a prediction. A state's shares are as our DFT code divides it among the atoms, and another division would give other shares.", "caution": "Some of these results are doubtful; see the notes after them.", "zero_of_the_shifts": "The blank only adds HfO₂ to HfO₂, which should shift nothing, yet its vacuum step lies 0.26 ± 0.05 V from that of the stack with no layer, for an unknown cause. So the zero of these shifts is unsure by about that much, and those from the blank were mostly more negative than the measured ones.", "threshold_shift_of_all_cells_V": {"mean": -0.436, "standard_error": 0.072, "cells": 128, "mean_from_the_stack_with_no_layer": -0.172}, "r2SCAN": {"vacuum_step_hafnia_less_silica_eV": -0.884, "slab_gap_eV": 4.277, "highest_filled_state_shares": {"O": 0.95, "Si": 0.0, "Hf": 0.05, "Mg": 0.0, "Sm": 0.0}, "lowest_empty_state_shares": {"O": 0.51, "Si": 0.04, "Hf": 0.11, "Mg": 0.04, "Sm": 0.29}, "threshold_shift_V": -0.392, "largest_force_left_eV_per_angstrom": 0.057, "dopants": {"Mg": {"effective_coordination_number": 4.62, "oxygen_bond_angstrom": 2.039, "share_of_its_oxygens_on_Si": 0.5, "share_of_its_oxygens_on_Hf": 0.56}, "Sm": {"effective_coordination_number": 5.18, "oxygen_bond_angstrom": 2.352, "share_of_its_oxygens_on_Si": 0.5, "share_of_its_oxygens_on_Hf": 0.5}}, "Si_O_Si_bridges": 40, "oxygens_on_one_Si": 16, "O_O_bonds": 0}, "structure_from_the_learned_potentials": {"cell_angstrom": [10.5, 10.5, 29.0], "elements": "O O O O O O Si O Si Si Si O O O O O Si Si Si O O O O O O Si Si Si O O O Si O O O O Si O O O O Si O O O O Si Si O O Si Si O O Si O O O O O Si Si Si Si O O O Si O O O Si O O Hf O O Hf Hf Hf O O O Hf O O O O Hf O O O Hf O O Hf O O O O Hf O Hf O O Hf O O O O O O Hf Hf Hf O Hf Hf O O O Hf Hf O Hf O O O Hf O Hf O O O O O O O O Hf Hf O O Hf O O Mg O Sm Sm Sm Sm Mg O O O Mg O Mg O O O", "tags": "010001100100101110101101100111011110100001101111011100001100000110101010222211121121122122122121222111221222211122111111122211121211212121222211111111111111111111", "positions_angstrom": [[2.609, 7.785, 8.5], [5.283, 2.824, 12.382], [5.663, 5.964, 8.717], [4.306, 8.141, 6.552], [8.296, 1.01, 6.389], [5.729, 7.778, 11.269], [5.354, 0.002, 14.585], [8.242, 5.737, 7.712], [5.286, 4.387, 8.651], [9.277, 4.064, 11.854], [10.488, 8.053, 6.666], [6.395, 3.799, 7.642], [5.097, 0.239, 13.01], [2.153, 3.563, 5.932], [5.575, 3.77, 10.11], [1.299, 9.738, 9.647], [1.113, 5.778, 11.389], [8.825, 5.439, 6.226], [1.277, 8.151, 9.335], [3.838, 4.085, 7.989], [4.679, 0.91, 10.554], [2.091, 5.546, 12.626], [0.274, 1.742, 6.222], [9.749, 3.457, 10.402], [1.896, 4.928, 17.298], [6.728, 1.001, 6.719], [0.624, 3.317, 6.466], [3.856, 7.96, 14.982], [7.808, 7.118, 9.912], [10.197, 0.586, 11.226], [6.477, 1.127, 8.347], [5.73, 0.229, 9.489], [10.02, 5.576, 11.893], [7.247, 1.78, 11.063], [2.957, 1.922, 12.614], [6.797, 8.0, 7.736], [0.672, 3.425, 9.594], [1.538, 8.068, 6.148], [9.853, 0.628, 8.416], [2.889, 5.972, 6.477], [6.051, 10.086, 6.295], [2.175, 3.638, 16.348], [1.303, 1.931, 9.707], [4.785, 4.361, 5.572], [6.732, 9.856, 15.014], [1.521, 4.619, 10.296], [4.421, 1.407, 12.094], [0.377, 0.575, 9.765], [9.567, 6.902, 5.928], [7.643, 4.264, 11.802], [5.438, 7.162, 12.73], [7.216, 8.313, 10.836], [9.976, 4.324, 5.896], [4.895, 9.647, 8.617], [7.15, 6.618, 8.529], [6.222, 2.207, 5.735], [0.982, 3.414, 15.248], [1.167, 7.249, 10.686], [7.487, 4.775, 5.463], [0.604, 3.731, 8.021], [3.409, 4.463, 6.455], [5.507, 8.925, 7.298], [6.265, 3.812, 6.021], [6.535, 3.163, 11.292], [3.62, 3.815, 15.525], [0.049, 7.833, 8.318], [9.727, 3.124, 13.107], [2.859, 7.511, 6.917], [8.369, 8.763, 11.854], [9.984, 9.557, 6.317], [6.93, 9.802, 10.161], [9.77, 0.587, 6.81], [8.89, 3.608, 21.523], [1.897, 8.86, 21.53], [7.14, 10.273, 22.008], [3.64, 1.214, 23.537], [5.88, 4.662, 17.6], [0.5, 0.834, 16.967], [1.947, 5.668, 19.129], [5.392, 2.36, 23.111], [9.978, 2.007, 18.278], [2.276, 2.304, 17.309], [3.645, 8.905, 23.488], [6.681, 0.901, 18.193], [5.104, 10.01, 17.773], [1.893, 6.138, 21.72], [7.143, 6.464, 23.532], [0.212, 4.797, 19.809], [7.141, 5.023, 22.007], [1.892, 3.61, 21.526], [5.184, 5.599, 13.051], [5.395, 3.606, 21.524], [3.641, 10.272, 22.012], [7.139, 4.929, 19.883], [8.891, 8.857, 21.526], [7.545, 6.123, 18.222], [0.143, 6.464, 23.535], [5.39, 0.886, 21.723], [7.142, 1.215, 23.533], [7.22, 2.426, 19.419], [6.931, 6.036, 14.908], [7.793, 9.886, 17.446], [8.891, 2.361, 23.108], [3.643, 3.655, 23.482], [8.897, 7.331, 18.971], [1.894, 7.609, 23.112], [1.892, 0.887, 21.722], [0.141, 1.215, 23.535], [3.644, 6.462, 23.533], [2.133, 10.149, 17.773], [1.095, 7.363, 18.459], [3.721, 4.748, 19.786], [0.142, 10.274, 22.011], [3.642, 5.023, 22.006], [8.911, 9.227, 19.105], [7.675, 7.053, 16.429], [5.474, 3.745, 19.388], [3.524, 0.675, 16.83], [4.907, 2.155, 18.028], [3.4, 7.506, 19.48], [10.181, 9.512, 17.226], [5.393, 7.61, 23.108], [1.892, 2.36, 23.11], [0.141, 8.906, 23.486], [5.015, 8.709, 19.509], [3.582, 10.102, 19.953], [7.08, 10.046, 19.841], [8.892, 0.884, 21.72], [1.905, 8.984, 19.406], [5.39, 8.858, 21.523], [5.637, 3.177, 16.234], [8.79, 4.522, 17.597], [5.393, 6.135, 21.718], [0.142, 9.948, 19.881], [7.139, 8.906, 23.483], [9.779, 1.18, 15.339], [7.142, 3.657, 23.484], [8.866, 5.638, 14.55], [0.139, 3.657, 23.482], [0.142, 5.025, 22.008], [8.892, 7.61, 23.111], [8.893, 6.136, 21.72], [6.116, 7.509, 18.458], [9.106, 3.457, 19.274], [9.751, 8.514, 14.653], [6.79, 4.029, 14.909], [9.005, 7.417, 13.236], [7.273, 2.09, 16.652], [9.042, 3.532, 15.398], [0.842, 1.563, 13.698], [3.574, 4.203, 13.271], [0.368, 7.603, 16.193], [8.687, 9.917, 15.573], [1.932, 0.7, 15.406], [6.926, 7.34, 13.432], [2.385, 7.607, 15.449], [8.332, 0.242, 11.329], [4.138, 9.6, 15.309], [6.305, 8.565, 16.684], [4.181, 7.966, 13.371], [4.925, 1.391, 15.362], [5.132, 7.196, 15.648]]}, "structure_after_r2SCAN": {"cell_angstrom": [10.5, 10.5, 29.0], "elements": "O O O O O O Si O Si Si Si O O O O O Si Si Si O O O O O O Si Si Si O O O Si O O O O Si O O O O Si O O O O Si Si O O Si Si O O Si O O O O O Si Si Si Si O O O Si O O O Si O O Hf O O Hf Hf Hf O O O Hf O O O O Hf O O O Hf O O Hf O O O O Hf O Hf O O Hf O O O O O O Hf Hf Hf O Hf Hf O O O Hf Hf O Hf O O O Hf O Hf O O O O O O O O Hf Hf O O Hf O O Mg O Sm Sm Sm Sm Mg O O O Mg O Mg O O O", "tags": "010001100100101110101101100111011110100001101111011100001100000110101010222211121121122122122121222111221222211122111111122211121211212121222211111111111111111111", "positions_angstrom": [[2.609, 7.785, 8.5], [5.28, 2.763, 12.359], [5.663, 5.964, 8.717], [4.306, 8.141, 6.552], [8.296, 1.01, 6.389], [5.681, 7.799, 11.151], [5.281, -0.111, 14.469], [8.242, 5.737, 7.712], [5.286, 4.387, 8.651], [9.23, 4.049, 11.781], [10.488, 8.053, 6.666], [6.395, 3.799, 7.642], [5.045, 0.15, 12.894], [2.153, 3.563, 5.932], [5.541, 3.748, 10.099], [1.307, 9.744, 9.636], [1.053, 5.794, 11.368], [8.825, 5.439, 6.226], [1.276, 8.157, 9.327], [3.838, 4.085, 7.989], [4.66, 0.927, 10.48], [1.982, 5.612, 12.638], [0.274, 1.742, 6.222], [9.702, 3.455, 10.321], [1.794, 4.809, 17.18], [6.728, 1.001, 6.719], [0.624, 3.317, 6.466], [3.779, 7.844, 14.835], [7.814, 7.112, 9.908], [10.206, 0.565, 11.219], [6.477, 1.127, 8.347], [5.731, 0.229, 9.471], [9.955, 5.566, 11.808], [7.248, 1.774, 11.029], [2.937, 1.869, 12.501], [6.797, 8.0, 7.736], [0.656, 3.423, 9.588], [1.538, 8.068, 6.148], [9.853, 0.628, 8.416], [2.889, 5.972, 6.477], [6.051, 10.086, 6.295], [2.117, 3.511, 16.257], [1.296, 1.933, 9.715], [4.785, 4.361, 5.572], [6.669, 9.745, 14.869], [1.5, 4.604, 10.318], [4.41, 1.371, 12.029], [0.38, 0.574, 9.749], [9.567, 6.902, 5.928], [7.602, 4.265, 11.746], [5.375, 7.124, 12.587], [7.194, 8.32, 10.805], [9.976, 4.324, 5.896], [4.895, 9.647, 8.617], [7.15, 6.618, 8.529], [6.222, 2.207, 5.735], [1.002, 3.316, 15.084], [1.137, 7.26, 10.669], [7.487, 4.775, 5.463], [0.604, 3.731, 8.021], [3.409, 4.463, 6.455], [5.507, 8.925, 7.298], [6.265, 3.812, 6.021], [6.506, 3.142, 11.273], [3.595, 3.706, 15.516], [0.049, 7.833, 8.318], [9.684, 3.067, 12.983], [2.859, 7.511, 6.917], [8.354, 8.776, 11.813], [9.984, 9.557, 6.317], [6.933, 9.81, 10.129], [9.77, 0.587, 6.81], [8.858, 3.466, 21.361], [1.866, 8.717, 21.368], [7.109, 10.13, 21.846], [3.609, 1.071, 23.375], [5.851, 4.529, 17.464], [0.453, 0.669, 16.824], [1.914, 5.541, 19.016], [5.36, 2.218, 22.949], [9.906, 1.917, 18.064], [2.197, 2.177, 17.213], [3.614, 8.762, 23.326], [6.648, 0.763, 18.035], [5.066, 9.885, 17.615], [1.862, 5.995, 21.558], [7.112, 6.321, 23.37], [0.17, 4.654, 19.666], [7.11, 4.88, 21.845], [1.861, 3.467, 21.364], [5.161, 5.548, 12.888], [5.364, 3.464, 21.362], [3.61, 10.13, 21.85], [7.113, 4.797, 19.724], [8.86, 8.714, 21.364], [7.468, 5.997, 18.052], [0.112, 6.321, 23.373], [5.359, 0.743, 21.561], [7.111, 1.072, 23.371], [7.19, 2.298, 19.251], [6.876, 5.926, 14.7], [7.74, 9.746, 17.287], [8.86, 2.218, 22.946], [3.612, 3.512, 23.32], [8.846, 7.197, 18.77], [1.863, 7.466, 22.95], [1.861, 0.744, 21.56], [0.11, 1.072, 23.373], [3.613, 6.319, 23.371], [2.084, 10.014, 17.628], [1.046, 7.224, 18.374], [3.695, 4.618, 19.633], [0.111, 10.131, 21.849], [3.611, 4.88, 21.844], [8.881, 9.086, 18.94], [7.594, 6.916, 16.257], [5.438, 3.604, 19.238], [3.47, 0.569, 16.731], [4.868, 2.026, 17.893], [3.374, 7.382, 19.325], [10.119, 9.358, 17.11], [5.362, 7.467, 22.946], [1.861, 2.217, 22.948], [0.11, 8.763, 23.324], [4.978, 8.59, 19.351], [3.55, 9.98, 19.789], [7.046, 9.918, 19.681], [8.861, 0.742, 21.558], [1.865, 8.854, 19.254], [5.359, 8.715, 21.362], [5.593, 3.063, 16.094], [8.757, 4.435, 17.457], [5.362, 5.992, 21.556], [0.106, 9.824, 19.722], [7.108, 8.763, 23.321], [9.727, 1.024, 15.2], [7.111, 3.514, 23.322], [8.814, 5.581, 14.389], [0.108, 3.514, 23.32], [0.111, 4.882, 21.846], [8.862, 7.467, 22.949], [8.862, 5.994, 21.559], [6.053, 7.38, 18.29], [9.063, 3.346, 19.124], [9.706, 8.442, 14.516], [6.698, 3.93, 14.75], [8.964, 7.353, 13.114], [7.229, 1.964, 16.487], [8.99, 3.355, 15.336], [0.78, 1.365, 13.481], [3.456, 4.16, 13.245], [0.228, 7.316, 16.06], [8.622, 9.802, 15.436], [1.896, 0.587, 15.293], [6.865, 7.309, 13.286], [2.322, 7.45, 15.303], [8.325, 0.238, 11.298], [4.073, 9.475, 15.18], [6.243, 8.432, 16.523], [4.09, 7.888, 13.217], [4.858, 1.277, 15.238], [5.066, 7.069, 15.469]]}, "notes_on_the_results": {"known_limit": "Where our DFT code holds a lanthanide's 4f shell in the core, it uses pslibrary's PAW files with an added f projector. That projector was set by agreement with VASP, so a repeat in VASP isn't wholly independent. "}, "run_times": ["melt and quench of 2 cells with the learned potential PET-MAD, 64 runs (162 atoms): 2,073 to 5,385 s each on 4 vCPUs (AMD EPYC, Intel Xeon).", "r²SCAN relaxation in our DFT code, 128 runs (162 atoms): 126 to 837 s each on 16 vCPUs (AMD EPYC, Intel Xeon).", "HSE06 single point in our DFT code, 4 runs (162 atoms): 454 to 574 s each on 16 vCPUs (AMD EPYC)."]}